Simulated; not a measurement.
{"formula": "YFeCoB2", "space_group": "I-4m2", "property": "orbital make-up of the electronic states", "method": {"name": "r²SCAN, with Löwdin's projections of the states", "program": "our DFT code", "known_error": "In our tests on 61 crystals, our DFT code and VASP agreed within 0.05 eV on a centre and 1 point on a share nine times in ten, but another choice of orbitals often changes a share by 10 to 60% of itself, and typically moves a centre by 0.1 eV, or by 0.3 for an early metal's d and 0.7 for a metal's p."}, "notes": ["Our DFT code projects the states on free atoms' orbitals, made orthogonal by Löwdin's method, and our own script averages over energy, so counts and shares are approximate.", "A shell's centre is the mean energy of the middle 80% of its filled states, over all its element's atoms, and its marks are the means around their 10% and 90% points. Its count includes its share of the bonds, so a formally empty shell has one too.", "Energies are from the Fermi level, and states are counted down to −12 eV, or −17 for Y 4d and B 2p. A shell may have gaps between its marks, so its centre is a mean and needn't be a level. Weight in a distant band can pull a mark far out, and the centre too.", "Densities of states are of both spins, and are converged to about 5%, except beside narrow peaks and in dips. Those at the Fermi level are averaged over about 0.1 eV, so beside a steep edge they take in its tail.", "The rest of the states lies in shells that aren't named, such as most elements' outer s, or in no orbital, as between the atoms. Most metals' empty p shells aren't projected on, so their neighbours' counts and shares take in part of that weight.", "The d shell of Y is wide enough to take in part of the neighbours' states, so its weight in the filled states and at the Fermi level can be too high.", "The remaining notes are on the crystal's structure and ground state.", "r²SCAN puts the magnetic metals Cr, Fe and Co too low in energy beside many of their compounds, so one that has been made can seem unstable, most of all where that element is among its competing phases."], "values": {"filled_shells": {"Y 4d": {"electrons_per_atom": 1.9, "centre_eV": -3.02, "lower_mark_eV": -7.7, "upper_mark_eV": -0.5}, "Fe 3d": {"electrons_per_atom": 6.9, "centre_eV": -1.98, "lower_mark_eV": -4.5, "upper_mark_eV": -0.5}, "Co 3d": {"electrons_per_atom": 7.9, "centre_eV": -2.2, "lower_mark_eV": -4.4, "upper_mark_eV": -0.6}, "B 2p": {"electrons_per_atom": 2.6, "centre_eV": -3.31, "lower_mark_eV": -5.5, "upper_mark_eV": -1.6}}, "states_at_the_fermi_level_per_eV_per_atom": 0.22, "mean_states_per_eV_per_atom_in_ranges_from_the_fermi_level": {"−1.5 to 0 eV": 0.94, "−0.3 to 0 eV": 0.41, "0 to 0.3 eV": 0.32, "0 to 1.5 eV": 0.44}, "shares_at_the_fermi_level_percent": {"Fe 3d": 39, "Co 3d": 24, "Y 4d": 17, "B 2p": 15, "the rest": 4}, "states_at_the_fermi_level_per_eV_per_atom_of_its_element": {"Y 4d": 0.19, "Fe 3d": 0.44, "Co 3d": 0.27, "B 2p": 0.083}}, "structure": {"cell": {"a": 3.597, "c": 9.277}, "sites": [["Y", "2a", 0, 0, 0], ["Fe", "2c", 0, 0.5, 0.25], ["Co", "2d", 0, 0.5, 0.75], ["B", "4e", 0, 0, 0.3363]], "relaxed_in": "r²SCAN", "starting_structure": "a calculated one from the Open Quantum Materials Database"}, "ground_state": {"method": "r²SCAN", "program": "our DFT code", "energy_above_hull_meV_per_atom": 49, "magnetic_order": "none"}, "notes_on_the_results": {"notes": ["Within 1.5 eV of the Fermi level the density of states, per eV and atom and averaged over about 0.1 eV, is highest (1.48) at −0.50 eV. It stays above half of that from −1.68 to −0.28 eV, which reaches beyond those 1.5 eV. Within 1.5 eV of the Fermi level it is lowest (0.22) at +0.05 eV."]}, "run_times": {"this_property": ["Our DFT code, r²SCAN single point with density of states (5 atoms, 11×11×11 k-mesh, 20×20×20 k-mesh for the density of states): 54 s on 4 vCPUs (AMD EPYC)."]}}